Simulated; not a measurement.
{"formula": "Sc5MgRu4", "space_group": "P4/mmm", "property": "orbital make-up of the electronic states", "method": {"name": "r²SCAN, with Löwdin's projections of the states", "program": "our DFT code", "known_error": "In our tests on 61 crystals, our DFT code and VASP agreed within 0.05 eV on a centre and 1 point on a share nine times in ten, but another choice of orbitals often changes a share by 10 to 60% of itself, and typically moves a centre by 0.1 eV, or by 0.3 for an early metal's d and 0.7 for a metal's p."}, "notes": ["Our DFT code projects the states on free atoms' orbitals, made orthogonal by Löwdin's method, and our own script averages over energy, so counts and shares are approximate.", "A shell's centre is the mean energy of the middle 80% of its filled states, over all its element's atoms, and its marks are the means around their 10% and 90% points. Its count includes its share of the bonds, so a formally empty shell has one too.", "Energies are from the Fermi level, and states are counted down to −12 eV, or −17 for Sc 3d. A shell may have gaps between its marks, so its centre is a mean and needn't be a level. Weight in a distant band can pull a mark far out, and the centre too.", "Densities of states are of both spins, and are converged to about 5%, except beside narrow peaks and in dips. Those at the Fermi level are averaged over about 0.1 eV, so beside a steep edge they take in its tail.", "The rest of the states lies in shells that aren't named, such as most elements' outer s, or in no orbital, as between the atoms. Most metals' empty p shells aren't projected on, so their neighbours' counts and shares take in part of that weight.", "The d shell of Sc is wide enough to take in part of the neighbours' states, so its weight in the filled states and at the Fermi level can be too high."], "values": {"filled_shells": {"Sc 3d": {"electrons_per_atom": 1.8, "centre_eV": -1.78, "lower_mark_eV": -3.2, "upper_mark_eV": -0.4}, "Ru 4d": {"electrons_per_atom": 7.6, "centre_eV": -1.79, "lower_mark_eV": -3.1, "upper_mark_eV": -0.6}}, "states_at_the_fermi_level_per_eV_per_atom": 0.53, "mean_states_per_eV_per_atom_in_ranges_from_the_fermi_level": {"−1.5 to 0 eV": 1.19, "−0.3 to 0 eV": 0.65, "0 to 0.3 eV": 0.59, "0 to 1.5 eV": 0.44}, "shares_at_the_fermi_level_percent": {"Sc 3d": 43, "Ru 4d": 26, "the rest": 31}, "states_at_the_fermi_level_per_eV_per_atom_of_its_element": {"Sc 3d": 0.46, "Ru 4d": 0.34}}, "structure": {"cell": {"a": 3.221, "c": 17.207}, "sites": [["Sc", "1a", 0, 0, 0], ["Sc", "2g", 0, 0, 0.1833], ["Sc", "2g", 0, 0, 0.3634], ["Mg", "1d", 0.5, 0.5, 0.5], ["Ru", "2h", 0.5, 0.5, 0.0933], ["Ru", "2h", 0.5, 0.5, 0.281]], "relaxed_in": "r²SCAN", "starting_structure": "a calculated one from the Open Quantum Materials Database"}, "ground_state": {"method": "r²SCAN", "program": "our DFT code", "energy_above_hull_meV_per_atom": 1, "magnetic_order": "none"}, "notes_on_the_results": {"notes": ["Within 1.5 eV of the Fermi level the density of states, per eV and atom and averaged over about 0.1 eV, is highest (1.61) at −0.95 eV. Within 1.5 eV of the Fermi level it is lowest (0.23) at +0.75 eV."]}, "run_times": {"this_property": ["Our DFT code, r²SCAN single point with density of states (10 atoms, 363 k-points, 1,600-point k-mesh for the density of states): 19 s on 16 vCPUs (AMD EPYC)."]}}